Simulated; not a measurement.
{"formula": "Na15Sn4", "space_group": "I-43d", "property": "orbital make-up of the electronic states", "method": {"name": "r²SCAN, with Löwdin's projections of the states", "program": "our DFT code", "known_error": "In our tests on 61 crystals, our DFT code and VASP agreed within 0.05 eV on a centre and 1 point on a share nine times in ten, but another choice of orbitals often changes a share by 10 to 60% of itself, and typically moves a centre by 0.1 eV, or by 0.3 for an early metal's d and 0.7 for a metal's p."}, "notes": ["Our DFT code projects the states on free atoms' orbitals, made orthogonal by Löwdin's method, and our own script averages over energy, so counts and shares are approximate.", "A shell's centre is the mean energy of the middle 80% of its filled states, over all its element's atoms, and its marks are the means around their 10% and 90% points. Its count includes its share of the bonds, so a formally empty shell has one too.", "Energies are from the Fermi level, and states are counted down to −17 eV. A shell may have gaps between its marks, so its centre is a mean and needn't be a level. Weight in a distant band can pull a mark far out, and the centre too.", "Densities of states are of both spins, and are converged to about 5%, except beside narrow peaks and in dips. Those at the Fermi level are averaged over about 0.1 eV, so beside a steep edge they take in its tail.", "The rest of the states lies in shells that aren't named, such as most elements' outer s, or in no orbital, as between the atoms. Most metals' empty p shells aren't projected on, so their neighbours' counts and shares take in part of that weight.", "These states are calculated without spin–orbit coupling, which would split Sn 5p."], "values": {"filled_shells": {"Sn 5s": {"electrons_per_atom": 1.7, "centre_eV": -6.4, "lower_mark_eV": -6.6, "upper_mark_eV": -4.7}, "Sn 5p": {"electrons_per_atom": 3.9, "centre_eV": -0.84, "lower_mark_eV": -2.0, "upper_mark_eV": -0.1}}, "states_at_the_fermi_level_per_eV_per_atom": 0.57, "mean_states_per_eV_per_atom_in_ranges_from_the_fermi_level": {"−1.5 to 0 eV": 0.55, "−0.3 to 0 eV": 0.77, "0 to 0.3 eV": 0.16, "0 to 1.5 eV": 0.18}, "shares_at_the_fermi_level_percent": {"Sn 5p": 92, "the rest": 8}, "states_at_the_fermi_level_per_eV_per_atom_of_its_element": {"Sn 5s": 0.004, "Sn 5p": 2.47}}, "structure": {"cell": {"a": 13.066}, "sites": [["Na", "12a", 0.375, 0, 0.25], ["Na", "48e", 0.039, 0.3755, 0.151], ["Sn", "16c", 0.2078, 0.2078, 0.2078]], "relaxed_in": "r²SCAN", "starting_structure": "a measured one from the Crystallography Open Database"}, "ground_state": {"method": "r²SCAN", "program": "our DFT code", "energy_above_hull_meV_per_atom": 0, "magnetic_order": "none"}, "notes_on_the_results": {"notes": ["Within 1.5 eV of the Fermi level the density of states, per eV and atom and averaged over about 0.1 eV, is highest (0.84) at −0.15 eV. It stays above half of that from −0.72 to +0.03 eV. Unaveraged, it is under 0.002, as in a gap or a very light band, from about +0.13 to +0.53 eV."]}, "run_times": {"this_property": ["Our DFT code, r²SCAN single point with density of states (38 atoms, 4×4×4 k-mesh, 7×7×7 k-mesh for the density of states): 2.0 min on 16 vCPUs (Intel Xeon)."]}}